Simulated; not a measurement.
{"formula": "SrAgAu2Ge", "space_group": "Imm2", "property": "plasma frequency and Fermi velocity", "method": {"name": "r²SCAN", "program": "The DFT code and BoltzTraP2 26.3.1", "known_error": "In our tests on 28 metals, its plasma frequencies missed the measured ones by 13% in the median and were mostly too high, most of all in the magnets Fe and FeSn, at 1.7 and 2.6 times the measured."}, "notes": ["BoltzTraP2 interpolated the bands from 724 irreducible k-points. The sums over the Fermi surface are at 300 K, without spin–orbit coupling. The plasma frequency is Drude's, unscreened. All electrons are taken to have one mean free path λ, which isn't calculated. Correlations that make electrons heavier are left out."], "structure": {"cell": {"a": 4.531, "b": 4.604, "c": 10.653}, "sites": [["Sr", "2a", 0, 0, 0], ["Ag", "2b", 0, 0.5, 0.2546], ["Au", "2a", 0, 0, 0.5996], ["Au", "2b", 0, 0.5, 0.7573], ["Ge", "2a", 0, 0, 0.3654]], "relaxed_in": "r²SCAN", "starting_structure": "a calculated one from the Alexandria database"}, "values": {"plasma_frequency_eV": 4.84, "rms_fermi_velocity_1e5_m_per_s": 7.03, "resistivity_times_mean_free_path_1e-16_ohm_m2": 15.6, "lowest_plasma_frequency_eV": 4.48, "highest_plasma_frequency_eV": 5.13, "resistivity_times_mean_free_path_along_best_axis_1e-16_ohm_m2": 14.5, "resistivity_times_mean_free_path_along_worst_axis_1e-16_ohm_m2": 17.1}, "ground_state": {"method": "r²SCAN", "program": "dft", "energy_above_hull_meV_per_atom": 46, "magnetic_order": "none"}, "notes_on_the_results": {"notes": ["The plasma frequency is 5.13 eV along c, 4.90 along a and 4.48 along b, with a root mean square of 4.84. On their own k-mesh, these sums have 0.40 states per eV and atom at the Fermi level.", "The resistivity times λ is 14.5 × 10⁻¹⁶ Ω m² along a, 15.4 along c and 17.1 along b, with a harmonic mean of 15.6."]}, "run_times": {"this_property": ["r²SCAN single point with band energies, 4 runs (5 atoms, 432 k-points): from 17 s (bands at 110 k-points) to 32 s (bands at 320 k-points) on 4 vCPUs (AMD EPYC), summing to 1.7 min.", "r²SCAN single point with band energies (5 atoms, 432 k-points, bands at 724 k-points): 18 s on 16 vCPUs (AMD EPYC).", "BoltzTraP2, band interpolation and Boltzmann transport, 3 runs (5 atoms, 5 bands): from 8 s (110 irreducible k-points) to 10 s (724 irreducible k-points) on 4 vCPUs (AMD EPYC), summing to 26 s.", "Together these used 13 vCPU-minutes."]}}